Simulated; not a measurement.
{"series": "The ions of MoOₙ(acac)2, in the gas", "what_changes": "the number of O ligands, n", "about": "These values are gathered from the members' own records, and the series may have further members that aren't given here. A pair of members is compared in the methods that have both. The methods disagree on it if two put it in opposite orders, each by more than any stated margin, and it's otherwise too close to tell if one is within that margin. Signs are counted likewise. A percentage is null where the mean size is within the margin. Agreement between methods doesn't show that they're right.", "quantities": [{"quantity": "the vertical ionisation energy, in eV", "methods_and_checks": ["Single points in PySCF, in a triple-zeta basis with diffuse functions (quadruple zeta for CCSD(T)), on ωB97X-D3(BJ) structures, with a shared spin–orbit shift and, unless the value is vertical, zero-point energy. A member may never have been made. The check that follows covers only the members that are marked as within it. On 24 measured vertical ionisation energies of transition metals' compounds (d⁰ and d¹⁰ halides and oxides, metallocenes and two carbonyls), ωB97M-V is off by a mean of 0.22 eV (2.3%), which passes the limit of 5% that was set beforehand, as do its trends."], "members": [{"member": "Mo(acac)2", "note": "In r²SCAN-D4, Mo(acac)2⁺ at the neutral's structure slid away from the electronic state that it started in.", "ωB97M-V": 6.43, "PBE0-D3(BJ)": 6.47, "r²SCAN-D4": 6.34, "B2GP-PLYP-D3(BJ)": 6.5}, {"member": "MoO(acac)2", "note": "ωB97M-V lies 0.37 eV outside the other functionals' range for this value, so the main value is unsure. In smaller compounds of transition metals where it did so, CCSD(T) usually lay towards the others.", "ωB97M-V": 6.12, "PBE0-D3(BJ)": 5.74, "r²SCAN-D4": 5.39, "B2GP-PLYP-D3(BJ)": 5.75}, {"member": "MoO2(acac)2", "ωB97M-V": 8.81, "PBE0-D3(BJ)": 8.55, "r²SCAN-D4": 8.33, "B2GP-PLYP-D3(BJ)": 8.79}], "agreement": {"margin": 0.05, "all methods": {"on_each_member's_sign": {"agree": 3, "disagree": 0}, "on_each_pair's_order": {"agree": 3, "disagree": 0}}, "PBE0-D3(BJ) against ωB97M-V": {"on_each_member's_sign": {"agree": 3, "disagree": 0}, "on_each_pair's_order": {"agree": 3, "disagree": 0}, "mean_difference": -0.2, "mean_absolute_difference_as_percent_of_the_mean_size": 3.2, "mean_absolute_difference_in_changes_between_members_as_percent_of_their_mean_size": 15.6}, "r²SCAN-D4 against ωB97M-V": {"on_each_member's_sign": {"agree": 3, "disagree": 0}, "on_each_pair's_order": {"agree": 3, "disagree": 0}, "mean_difference": -0.433, "mean_absolute_difference_as_percent_of_the_mean_size": 6.1, "mean_absolute_difference_in_changes_between_members_as_percent_of_their_mean_size": 23.8}, "B2GP-PLYP-D3(BJ) against ωB97M-V": {"on_each_member's_sign": {"agree": 3, "disagree": 0}, "on_each_pair's_order": {"agree": 3, "disagree": 0}, "mean_difference": -0.107, "mean_absolute_difference_as_percent_of_the_mean_size": 2.2, "mean_absolute_difference_in_changes_between_members_as_percent_of_their_mean_size": 16.4}}}, {"quantity": "the adiabatic ionisation energy, in eV", "methods_and_checks": ["Single points in PySCF, in a triple-zeta basis with diffuse functions (quadruple zeta for CCSD(T)), on ωB97X-D3(BJ) structures, with a shared spin–orbit shift and, unless the value is vertical, zero-point energy. A member may never have been made. Each ion has the lowest form that any start reached. Other isomers weren't searched for, and may lie lower. The check that follows covers only the members that are marked as within it. On 23 measured adiabatic ionisation energies of transition metals' compounds (small oxides, carbonyls, Cp compounds and three monofluorides), ωB97M-V is off by a mean of 0.22 eV (2.9%), which passes the limit of 5% that was set beforehand, as do its trends."], "members": [{"member": "Mo(acac)2", "ωB97M-V": 5.93, "PBE0-D3(BJ)": 5.86, "r²SCAN-D4": 5.79, "B2GP-PLYP-D3(BJ)": 5.88}, {"member": "MoO(acac)2", "note": "ωB97M-V lies 0.31 eV outside the other functionals' range for this value, so the main value is unsure. In smaller compounds of transition metals where it did so, CCSD(T) usually lay towards the others.", "ωB97M-V": 5.71, "PBE0-D3(BJ)": 5.34, "r²SCAN-D4": 5.08, "B2GP-PLYP-D3(BJ)": 5.4}, {"member": "MoO2(acac)2", "ωB97M-V": 8.11, "PBE0-D3(BJ)": 8.06, "r²SCAN-D4": 8.04, "B2GP-PLYP-D3(BJ)": 8.13}], "agreement": {"margin": 0.05, "all methods": {"on_each_member's_sign": {"agree": 3, "disagree": 0}, "on_each_pair's_order": {"agree": 3, "disagree": 0}}, "PBE0-D3(BJ) against ωB97M-V": {"on_each_member's_sign": {"agree": 3, "disagree": 0}, "on_each_pair's_order": {"agree": 3, "disagree": 0}, "mean_difference": -0.163, "mean_absolute_difference_as_percent_of_the_mean_size": 2.5, "mean_absolute_difference_in_changes_between_members_as_percent_of_their_mean_size": 13.3}, "r²SCAN-D4 against ωB97M-V": {"on_each_member's_sign": {"agree": 3, "disagree": 0}, "on_each_pair's_order": {"agree": 3, "disagree": 0}, "mean_difference": -0.28, "mean_absolute_difference_as_percent_of_the_mean_size": 4.3, "mean_absolute_difference_in_changes_between_members_as_percent_of_their_mean_size": 23.3}, "B2GP-PLYP-D3(BJ) against ωB97M-V": {"on_each_member's_sign": {"agree": 3, "disagree": 0}, "on_each_pair's_order": {"agree": 3, "disagree": 0}, "mean_difference": -0.113, "mean_absolute_difference_as_percent_of_the_mean_size": 1.9, "mean_absolute_difference_in_changes_between_members_as_percent_of_their_mean_size": 13.8}}}, {"quantity": "the adiabatic electron affinity, in eV", "methods_and_checks": ["Single points in PySCF, in a triple-zeta basis with diffuse functions (quadruple zeta for CCSD(T)), on ωB97X-D3(BJ) structures, with a shared spin–orbit shift and, unless the value is vertical, zero-point energy. A member may never have been made. Each ion has the lowest form that any start reached. Other isomers weren't searched for, and may lie lower. The check that follows covers only the members that are marked as within it. On 36 measured adiabatic electron affinities of transition metals' compounds (mostly oxides and carbonyls, with only two halides), ωB97M-V is off by a mean of 0.20 eV (9.8%), which passes the limit of 12% that was set beforehand, as do its trends."], "members": [{"member": "Mo(acac)2", "note": "Mo(acac)2⁻ has 1 new Mo–C contact at a bonding distance (2.08 Å). So this value isn't comparable with an intact ion's. The methods disagree on the spin of Mo(acac)2⁻: the doublet is lower in PBE0-D3(BJ) and r²SCAN-D4, by up to 0.15 eV. The relaxed Mo(acac)2⁻ is taken as the quartet in every method.", "ωB97M-V": 0.54, "PBE0-D3(BJ)": 0.57, "r²SCAN-D4": 0.71, "B2GP-PLYP-D3(BJ)": 0.6}, {"member": "MoO(acac)2", "note": "The methods disagree on the spin of MoO(acac)2⁻: the doublet is lower in ωB97M-V, by up to 0.23 eV. The relaxed MoO(acac)2⁻ is taken as the quartet in every method.", "ωB97M-V": 0.27, "PBE0-D3(BJ)": 0.86, "r²SCAN-D4": 1.25, "B2GP-PLYP-D3(BJ)": 0.48}, {"member": "MoO2(acac)2", "ωB97M-V": 1.36, "PBE0-D3(BJ)": 1.24, "r²SCAN-D4": 1.15, "B2GP-PLYP-D3(BJ)": 1.0}], "agreement": {"margin": 0.05, "all methods": {"on_each_member's_sign": {"agree": 3, "disagree": 0}, "on_each_pair's_order": {"agree": 1, "disagree": 2}}, "PBE0-D3(BJ) against ωB97M-V": {"on_each_member's_sign": {"agree": 3, "disagree": 0}, "on_each_pair's_order": {"agree": 2, "disagree": 1}, "mean_difference": 0.167, "mean_absolute_difference_as_percent_of_the_mean_size": 34.1, "mean_absolute_difference_in_changes_between_members_as_percent_of_their_mean_size": 65.1}, "r²SCAN-D4 against ωB97M-V": {"on_each_member's_sign": {"agree": 3, "disagree": 0}, "on_each_pair's_order": {"agree": 1, "disagree": 2}, "mean_difference": 0.313, "mean_absolute_difference_as_percent_of_the_mean_size": 62.7, "mean_absolute_difference_in_changes_between_members_as_percent_of_their_mean_size": 109.2}, "B2GP-PLYP-D3(BJ) against ωB97M-V": {"on_each_member's_sign": {"agree": 3, "disagree": 0}, "on_each_pair's_order": {"agree": 3, "disagree": 0}, "mean_difference": -0.03, "mean_absolute_difference_as_percent_of_the_mean_size": 29.0, "mean_absolute_difference_in_changes_between_members_as_percent_of_their_mean_size": 52.3}}}, {"quantity": "the peak of the total cross section for ionisation by electrons, in Å²", "methods_and_checks": ["The binary-encounter-Bethe (BEB) model, on PySCF's Hartree–Fock orbitals with its threshold moved to DFT's ionisation energy, or on G₀W₀'s levels from ωB97X-D3(BJ). Both have core potentials beyond Ne. On 1 measured peak cross section of a transition metal's compound, BEB on Hartree–Fock's levels is off by 0.30 Å² (2.0%), but that is too few to judge."], "members": [{"member": "Mo(acac)2", "BEB on Hartree–Fock's levels": 32.9, "BEB on G₀W₀'s levels": 39.2}, {"member": "MoO(acac)2", "BEB on Hartree–Fock's levels": 33.5, "BEB on G₀W₀'s levels": 39.6}, {"member": "MoO2(acac)2", "BEB on Hartree–Fock's levels": 32.4, "BEB on G₀W₀'s levels": 39.1}], "agreement": {"BEB on G₀W₀'s levels against BEB on Hartree–Fock's levels": {"on_each_member's_sign": {"agree": 3, "disagree": 0}, "on_each_pair's_order": {"agree": 3, "disagree": 0}, "mean_difference": 6.37, "mean_absolute_difference_as_percent_of_the_mean_size": 19.3, "mean_absolute_difference_in_changes_between_members_as_percent_of_their_mean_size": 54.5}}}, {"quantity": "the mean static electronic polarisability, in Å³", "methods_and_checks": ["ωB97M-V without its VV10 term, in PySCF, with all electrons in x2c-TZVPPall and diffuse functions. The polarisability is the electronic part alone, from the dipole in small static fields. The check that follows covers only the members that are marked as within it. On 16 measured polarisabilities (of hydrides, halides, three metallocenes and OsO4), ωB97M-V is off by a mean of 0.31 Å³ (3.6%), which passes the limit of 6% that was set beforehand, as do its trends."], "members": [{"member": "Mo(acac)2", "ωB97M-V": 28.0}, {"member": "MoO(acac)2", "ωB97M-V": 27.0}, {"member": "MoO2(acac)2", "ωB97M-V": 27.4}]}]}